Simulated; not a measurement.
{"what": "The passage of one Sr atom through monolayer 1H-MoTe₂ with one Te vacancy in the upper face.", "series": ["Metals through monolayer 1H-MoTe₂ with one Te vacancy in the upper face (the metal changes)", "Sr through openings in monolayer 1H-MoTe₂ (the opening changes)", "Sr through sheets with one chalcogen vacancy in the upper face (the sheet changes)"], "method": "Plane-wave PAW DFT in our DFT code, with a smooth cutoff about 450 eV, Gaussian smearing of 0.01 eV, a dipole correction and a search for lower electronic states at each minimum and top. Structures, and every value that names no other method, are from r²SCAN+rVV10 on Γ alone, at its own lattice constant. The values of HSE06+rVV10, rev-vdW-DF2, RPBE are single points at those structures, and not their own minima or saddles. HSE06's rVV10 has our DFT code's own fitted damping. RPBE has no dispersion. Each value under energies includes the change that r²SCAN+rVV10 gave on a Γ-centred 3×3 k-mesh. The periodic cell is neutral, with one guest, and the sheet free-standing, with no substrate, metal film or field. Energies are static, with no zero-point or thermal terms, and with collinear spin and no spin–orbit coupling.", "search": "The learned potential PET-MAD-S 1.6 proposed the structures: it dropped the atom on up to ten spots of each face (or of one, where they're alike) and put it at 16 random places in the sheet, all within 2.6 Å of the defect's middle, and relaxed 11 ways through, of which 2 had their minima relaxed in DFT. The minima and tops given here were then relaxed in r²SCAN+rVV10, with every atom free and the cell fixed, the tops by a climbing elastic band. The atom was also dropped into the widest channel in r²SCAN+rVV10 itself. The path is the lowest over all those hops, which may be joined through copies by symmetry. Hops that looked far lower than the highest weren't climbed. No path was tried on which the atom stays behind in place of one of the sheet's, so a lower route may exist.", "lab_check": "The barriers are unchecked, as we found no measured one for a metal's passage through a known opening. Against related measurements, mostly on supported sheets or bulk crystals, r²SCAN+rVV10 missed two of our marks. Taking a top under the free atom's energy plus 0.3 eV as passable, it gave 4 of 5 reported outcomes (3 of them inferred with DFT's help), but not the only one that was blocked, Au at bilayer silica. For K on graphene it gave a binding 46% (0.46 eV) stronger, and a height just over 7% lower, than those on graphite, against marks of 25% and 7%. It met our marks on 6 bond lengths in graphene's holes (1.2% off on average; 4 are EXAFS fits of N-doped carbon powders) and on adatoms' sites and magnetism (5 of 6 right, but not Co's site).", "known_errors": "The search can miss a lower path or minimum. A second one, with other random starts and twice the effort, moved 5 of 58 random cases' barriers by over 0.1 eV: one down by 0.4 eV (53%), and four up by 8 to 14%. Another learned potential led DFT to a barrier over 0.1 eV lower in 2 of 27 (by 4 to 5%), and to such a deeper minimum in 1 of 28 (by 7% of its binding). Cells about twice as large moved 10 barriers by 0.05 eV on average (1.5% of their mean, but 45% of the smallest), and their binding energies by up to 7%, though the cases that depend most on the k-mesh weren't among them. In 4 cases VASP, on the same structures, differed by up to 0.02 eV in the barrier (at most 8%) and up to 0.13 eV in the binding energy (29% of that one).", "definitions": "A minimum counts if the guest has pulled none of the sheet's atoms from its place and lies within 3.4 Å of the defect's axis, or else only where no other was found. A landing is the lowest such one that an atom dropped from that side relaxed into, which can lie within the sheet, or at which the proposed paths stopped at over 2.3 Å from the middle on that side, if the way from there has the same top. A barrier is the path's top over that landing, so it leaves out the energy to get away again afterwards. The binding energy is the free atom's and the empty sheet's, less that of the deepest minimum that counts, which needn't lie on the path. A height is over the sheet's middle plane, as that lies about the atom. The solid metal is fcc Sr.", "empty_sheet": {"cell": "Mo21Te41", "unstrained_lattice_constant_A": 3.54, "faces_are_alike": false, "widest_straight_channel_radius_to_the_nuclei_A": 1.93, "cell_moment_muB": {"r²SCAN+rVV10": 0.0, "HSE06+rVV10": 0.0, "rev-vdW-DF2": 0.0, "RPBE": 0.0}, "highest_filled_and_lowest_empty_level_from_the_upper_vacuum_eV": {"r²SCAN+rVV10": [-5.1, -4.12], "HSE06+rVV10": [-5.35, -3.97]}, "about": "This is the lowest form that was found from starts near the plain cut. One whose atoms have hopped to other sites could be lower.", "largest_move_as_the_opening_relaxed_A": 0.22}, "free_atom_moment_muB": {"r²SCAN+rVV10": 0.0, "HSE06+rVV10": 0.0, "rev-vdW-DF2": 0.0, "RPBE": 0.0}, "outcome": "On the way from below the atom meets a trap, out of which it has to climb about 4.6 eV in r²SCAN+rVV10, more than the barrier from that side. In r²SCAN+rVV10 the cell's moment is 2 μB at the upper landing and 0 at the top, so the barrier assumes that the spin changes freely on the way.", "energies": {"barrier_from_above_eV": {"r²SCAN+rVV10": 4.66, "HSE06+rVV10": 4.47, "rev-vdW-DF2": 4.64, "RPBE": 4.52}, "barrier_from_below_eV": {"r²SCAN+rVV10": 2.72, "HSE06+rVV10": 2.58, "rev-vdW-DF2": 2.73, "RPBE": 2.67}, "binding_energy_eV": {"r²SCAN+rVV10": 4.1, "HSE06+rVV10": 4.29, "rev-vdW-DF2": 3.32, "RPBE": 2.77}, "top_over_the_free_atom_eV": {"r²SCAN+rVV10": 0.56, "HSE06+rVV10": 0.18, "rev-vdW-DF2": 1.33, "RPBE": 1.75}, "deepest_minimum_over_the_solid_metal_eV": {"r²SCAN+rVV10": -2.12}, "top_over_the_solid_metal_eV": {"r²SCAN+rVV10": 2.54}, "deepest_minimum_over_an_adatom_on_the_perfect_sheet_eV": {"r²SCAN+rVV10": -2.68, "HSE06+rVV10": -2.8, "rev-vdW-DF2": -2.39, "RPBE": -2.35}, "top_over_an_adatom_on_the_perfect_sheet_eV": {"r²SCAN+rVV10": 1.98, "HSE06+rVV10": 1.67, "rev-vdW-DF2": 2.26, "RPBE": 2.17}}, "agreement": {"barrier_from_above": "The 4 functionals span 0.19 eV (4% of r²SCAN+rVV10's value), and agree on the sign.", "binding_energy": "The 4 functionals span 1.52 eV (37% of r²SCAN+rVV10's value), and agree on the sign.", "top_over_the_free_atom": "The 4 functionals span 1.57 eV (280% of r²SCAN+rVV10's value), and agree on the sign."}, "rates": {"about": "log₁₀ of the passages a second of an atom at the upper landing, by Arrhenius's law with an assumed, and not calculated, attempt frequency of 10¹³ per second. It leaves out getting away on the far side, and the atom's leaving by easier ways.", "at_100_C": {"r²SCAN+rVV10": -49.9, "HSE06+rVV10": -47.4, "rev-vdW-DF2": -49.7, "RPBE": -48.0, "spread_in_decades": 2.6}, "at_400_C": {"r²SCAN+rVV10": -21.9, "HSE06+rVV10": -20.5, "rev-vdW-DF2": -21.7, "RPBE": -20.8, "spread_in_decades": 1.4}}, "landing_from_above": {"height_A": 2.68, "nearest_neighbours_A": {"Mo": [3.33, 3.33, 3.33], "Te": [3.52, 3.52, 3.52, 3.52, 3.52, 3.53]}, "guest_hirshfeld_moment_muB": 0.12, "guest_bader_charge_e": 1.42, "largest_move_of_a_sheet_atom_A": 0.13, "cell_moment_muB": {"r²SCAN+rVV10": 2.0, "HSE06+rVV10": 2.0, "rev-vdW-DF2": 2.0, "RPBE": 2.0}, "highest_filled_and_lowest_empty_level_from_the_upper_vacuum_eV": {"r²SCAN+rVV10": [-4.38, -3.47], "HSE06+rVV10": [-4.78, -3.37]}}, "landing_from_below": {"height_A": -3.94, "nearest_neighbours_A": {"Te": [3.08, 3.09, 3.09]}, "guest_hirshfeld_moment_muB": 0.01, "guest_bader_charge_e": 1.46, "largest_move_of_a_sheet_atom_A": 0.18, "cell_moment_muB": {"r²SCAN+rVV10": 2.0, "HSE06+rVV10": 2.0, "rev-vdW-DF2": 2.0, "RPBE": 2.0}, "highest_filled_and_lowest_empty_level_from_the_upper_vacuum_eV": {"r²SCAN+rVV10": [-4.66, -3.93], "HSE06+rVV10": [-5.08, -4.0]}}, "top_of_the_path": {"height_A": -2.49, "nearest_neighbours_A": {"Te": [2.87, 3.02, 3.05, 3.49], "Mo": [3.62, 3.63]}, "guest_hirshfeld_moment_muB": 0.0, "guest_bader_charge_e": 1.4, "sheet_bonds_opened": ["Mo–Te from 2.68 to 6.25 Å"], "sheet_bonds_made": ["Mo–Mo from 3.66 to 2.61 Å", "Mo–Mo from 3.66 to 2.63 Å", "Mo–Te from 4.66 to 2.90 Å", "Mo–Te from 4.59 to 2.84 Å"], "largest_move_of_a_sheet_atom_A": 1.98, "cell_moment_muB": {"r²SCAN+rVV10": 0.0, "HSE06+rVV10": 0.0, "rev-vdW-DF2": 0.0, "RPBE": 0.0}, "highest_filled_and_lowest_empty_level_from_the_upper_vacuum_eV": {"r²SCAN+rVV10": [-4.79, -4.3], "HSE06+rVV10": [-5.05, -4.25]}, "energy_of_bending_the_sheet_alone_eV": 4.9}, "path": {"about": "From above to below, in r²SCAN+rVV10, without the finer mesh. Energies count from the landing from above, and the images' include the smearing's entropy.", "steps": [{"minimum_eV": 0.0, "height_A": 2.68, "nearest_neighbours_A": {"Mo": [3.33, 3.33, 3.33], "Te": [3.52, 3.52, 3.52, 3.52, 3.52, 3.53]}}, {"hop": "not climbed, as it looked far lower than the highest"}, {"minimum_eV": 0.64, "height_A": 1.65, "nearest_neighbours_A": {"Te": [3.11, 3.44, 3.46], "Mo": [3.44, 3.45]}}, {"hop": "climbed", "top_eV": 4.57, "images_height_A": [1.65, 1.22, -0.4, -2.49, -3.9, -3.75, -2.28, -3.05, -3.94], "images_eV": [0.64, 1.73, 3.47, 4.57, 3.14, 1.84, 0.87, 1.57, 1.95], "images_cell_moment_muB": [0.0, 0.0, 0.0, 0.0, 0.0, 0.0, 2.0, 2.0, 2.0], "its_dips_relaxed": [{"minimum_eV": 0.0, "height_A": -2.61, "nearest_neighbours_A": {"Mo": [3.33, 3.33, 3.33], "Te": [3.52, 3.52, 3.53, 3.53, 3.53, 3.53]}}]}, {"minimum_eV": 1.95, "height_A": -3.94, "nearest_neighbours_A": {"Te": [3.08, 3.09, 3.09]}}], "crosses_this_far_from_the_axis_A": 1.1, "higher_paths_tops_eV": [5.02]}, "structures": {"about": "Cartesian positions in Å, from r²SCAN+rVV10, of the guest and of 24 of the sheet's atoms about its way.", "cell": [[15.928, 3.065, 0.0], [-10.619, 12.261, 0.0], [0.0, 0.0, 18.0]], "empty": ["Mo -1.62 0.94 -0.09", "Te 0.00 0.00 -2.02", "Mo -3.53 4.06 0.01", "Te -1.71 2.95 1.76", "Te -1.78 3.03 -1.82", "Mo 3.49 -2.02 -0.03", "Mo 1.62 0.93 -0.09", "Te 3.41 0.00 1.76", "Te 3.51 0.03 -1.82", "Mo 0.00 4.03 -0.03", "Te 1.71 2.94 1.76", "Te 1.78 3.02 -1.81", "Mo 5.28 1.02 0.01", "Mo 3.53 4.06 0.02", "Te 5.30 3.05 1.82", "Te 5.32 3.07 -1.76", "Mo -3.49 -2.02 -0.03", "Te -1.70 -2.95 1.76", "Te -1.73 -3.06 -1.82", "Te -3.40 0.01 1.76", "Te -3.51 0.03 -1.81", "Mo -0.01 -1.87 -0.09", "Te 1.69 -2.94 1.76", "Te 1.72 -3.06 -1.81"], "landing_from_above": ["Sr 0.00 0.00 2.55", "Mo -1.72 1.00 -0.12", "Te 0.00 0.00 -1.94", "Mo -3.52 4.07 0.02", "Te -1.71 2.98 1.77", "Te -1.77 3.08 -1.84", "Mo 3.53 -2.04 -0.02", "Mo 1.73 0.99 -0.12", "Te 3.44 -0.01 1.77", "Te 3.56 -0.01 -1.84", "Mo 0.00 4.08 -0.02", "Te 1.71 2.98 1.77", "Te 1.78 3.08 -1.84", "Mo 5.28 1.01 0.01", "Mo 3.52 4.07 0.02", "Te 5.30 3.05 1.82", "Te 5.31 3.07 -1.76", "Mo -3.53 -2.04 -0.02", "Te -1.73 -2.97 1.77", "Te -1.78 -3.08 -1.84", "Te -3.44 -0.01 1.77", "Te -3.56 0.00 -1.84", "Mo 0.00 -1.99 -0.12", "Te 1.72 -2.97 1.77", "Te 1.78 -3.08 -1.84"], "landing_from_below": ["Sr 1.81 1.05 -4.06", "Mo -1.75 1.04 -0.13", "Te -0.08 -0.05 -1.89", "Mo -3.52 4.08 0.01", "Te -1.72 2.98 1.77", "Te -1.80 3.10 -1.86", "Mo 3.53 -2.09 -0.03", "Mo 1.73 1.00 -0.18", "Te 3.41 -0.01 1.71", "Te 3.62 -0.05 -1.81", "Mo -0.04 4.11 -0.03", "Te 1.70 2.96 1.71", "Te 1.77 3.17 -1.81", "Mo 5.32 1.03 0.00", "Mo 3.55 4.09 0.00", "Te 5.29 3.05 1.81", "Te 5.33 3.08 -1.78", "Mo -3.53 -2.04 -0.01", "Te -1.70 -2.97 1.76", "Te -1.79 -3.10 -1.83", "Te -3.42 0.01 1.76", "Te -3.58 0.00 -1.83", "Mo 0.03 -2.05 -0.13", "Te 1.72 -2.99 1.77", "Te 1.78 -3.11 -1.86"], "top_of_the_path": ["Sr 1.04 0.74 -2.59", "Mo -1.87 0.44 -0.45", "Te -1.29 -0.77 -3.31", "Mo -3.46 3.94 -0.01", "Te -1.57 2.54 1.49", "Te -1.63 2.87 -1.85", "Mo 3.70 -2.15 -0.01", "Mo 3.25 1.91 0.05", "Te 3.61 -0.09 1.81", "Te 3.85 -0.09 -1.74", "Mo 0.03 4.22 0.01", "Te 1.77 3.21 1.87", "Te 1.93 3.50 -1.76", "Mo 5.61 0.82 0.12", "Mo 3.55 4.52 0.16", "Te 5.22 3.02 1.86", "Te 5.26 3.07 -1.58", "Mo -3.70 -2.14 -0.14", "Te -1.81 -2.94 1.65", "Te -2.05 -3.39 -1.95", "Te -3.49 -0.09 1.64", "Te -3.98 -0.09 -1.95", "Mo -0.55 -1.82 -0.45", "Te 1.44 -2.61 1.48", "Te 1.68 -2.86 -1.85"]}, "run_times": ["relaxation with r²SCAN+rVV10 in our DFT code (3 atoms): 9 s on 8 vCPUs (AMD EPYC).", "starting structures, relaxed by the learned potential PET-MAD-S 1.6 (62 atoms): 33 s on 4 vCPUs (AMD EPYC).", "r²SCAN+rVV10 relaxations in our DFT code, with searches for lower electronic states, 23 runs (62 to 63 atoms): 121 to 2,618 s each on 16 vCPUs (AMD EPYC, AMD EPYC 9755, Intel Xeon).", "a search for resting places and paths, by the learned potential PET-MAD-S 1.6 (63 atoms): 941 s on 8 vCPUs (AMD EPYC).", "r²SCAN+rVV10 climbing elastic band in our DFT code, with a search for lower electronic states at its top, 2 runs (63 atoms): 5,140 to 5,595 s each on 16 vCPUs (AMD EPYC 9755, Intel Xeon).", "single points in our DFT code, with searches for lower electronic states, by r²SCAN+rVV10, rev-vdW-DF2, RPBE, 5 runs (1 to 63 atoms): 79 to 2,604 s each on 16 vCPUs (AMD EPYC, AMD EPYC 9755, Intel Xeon).", "HSE06+rVV10 single point in our DFT code, started from r²SCAN+rVV10's, with searches for lower electronic states, 3 runs (63 atoms): 43 to 94 s each on one H100.", "single points in our DFT code, with searches for lower electronic states, by r²SCAN+rVV10 (62 atoms): 830 s on 16 vCPUs (AMD EPYC 9755).", "HSE06+rVV10 single point in our DFT code, started from r²SCAN+rVV10's, with searches for lower electronic states, 2 runs (1 to 62 atoms): 13 to 49 s each on one H200.", "r²SCAN+rVV10 relaxation of the solid metal in our DFT code (1 atoms): 110 s on 8 vCPUs (AMD EPYC)."]}